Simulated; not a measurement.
{"formula": "MgZnSe2", "space_group": "Pmc2_1", "property": "relaxed structure and formation energy", "method": {"name": "r²SCAN+rVV10", "program": "dft", "known_error": "On compounds with a large volume per atom in our tests, it missed measured formation enthalpies by 0.06 eV per atom and volumes by 1.7% on average. Its competing phases and elements may have used any of our builds. Put on one zero, their energies agreed within 0.13 meV per atom in nine of ten, but about one magnetic run in fifty ended in another state."}, "notes": ["A learned potential took the relaxation's first steps, and DFT finished it. No distortion of lower symmetry was looked for, except any that an order of spins or orbitals brings, so the crystal may be unstable against one.", "The hull is built from a list of measured and predicted phases of these elements, in the same method. Most of those were relaxed by a learned potential and then loosely by DFT, which in a few left the potential's cell as it was.", "A label such as Se1 counts that element's sites, in the structure's order.", "The formation energy is relative to hcp Mg, hcp Zn and trigonal Se.", "The gap in r²SCAN+rVV10 is typically 20 to 30% too narrow, by our tests."], "structure": {"cell": {"a": 4.081, "b": 7.11, "c": 6.685}, "sites": [["Mg", "2a", 0, 0.1706, 0], ["Zn", "2b", 0.5, 0.3363, 0.4994], ["Se", "2a", 0, 0.1738, 0.3841], ["Se", "2b", 0.5, 0.3436, 0.8662]], "relaxed_in": "r²SCAN+rVV10", "before_relaxation": {"source": "a calculated one from the Alexandria database", "space_group": "Pmc2_1", "cell": {"a": 4.143, "b": 7.21, "c": 6.776}, "sites": [["Mg", "2a", 0, 0.1709, 0], ["Zn", "2b", 0.5, 0.3361, 0.4991], ["Se", "2a", 0, 0.1729, 0.3839], ["Se", "2b", 0.5, 0.3428, 0.867]]}}, "values": {"formation_energy_eV_per_atom": -1.124, "energy_above_hull_meV_per_atom": 27, "cohesive_energy_eV_per_atom": 3.35, "band_gap_eV": 2.49, "gap_is_direct": true, "least_direct_gap_eV": 2.49, "density_g_per_cm3": 4.24, "volume_Å3_per_atom": 24.24, "magnetic_order": "none", "dimensions_of_bonding": 3, "is_polar": true, "nearest_neighbours_Å": {"Zn–Se": 2.44, "Mg–Se": 2.55}, "neighbours": {"Mg": "4 Se (2 at 2.55 and 2 at 2.57 Å) [MgSe₄ tetrahedron]", "Zn": "4 Se (1 at 2.44, 1 at 2.45 and 2 at 2.47 Å) [ZnSe₄ tetrahedron]", "Se1": "2 Zn at 2.47 Å and 2 Mg at 2.57 Å", "Se2": "2 Zn at 2.44 and 2.45 Å and 2 Mg at 2.55 Å"}, "lowest_mixture_of_other_formulas": [{"formula": "MgSe", "space_group": "Fm-3m", "share_of_atoms": 0.5, "formation_energy_eV_per_atom": -1.473, "structure_is_from": "the Materials Project"}, {"formula": "ZnSe", "space_group": "F-43m", "share_of_atoms": 0.5, "formation_energy_eV_per_atom": -0.828, "structure_is_from": "the Materials Project"}], "energy_above_that_mixture_meV_per_atom": 27}, "notes_on_the_results": {"notes": ["Through its 4 Se, Mg shares corners with 4 Mg (Mg–Se–Mg 107°) and 8 Zn. Through its 4 Se, Zn shares corners with 8 Mg and 4 Zn (Zn–Se–Zn 112 to 113°).", "Another structure of this formula, one from Alexandria in space group Pna2_1, lies 3 meV per atom below the crystal, which counts as a tie, and has nearly the same volume.", "No moments survive from a start with parallel spins.", "The band gap is direct, at Γ."]}, "run_times": {"relaxation_and_ground_state": ["The learned potential PET-MAD, first guess at the structure, which DFT may not use (8 atoms): 12 s on 4 vCPUs (AMD EPYC).", "r²SCAN+rVV10 single point, 2 runs (8 atoms): 10 s (192 k-points) and 14 s (54 k-points, spin-polarised) on 4 vCPUs (AMD EPYC).", "r²SCAN+rVV10 relaxation (8 atoms, 54 k-points, 5 steps): 10 s on 4 vCPUs (AMD EPYC).", "r²SCAN+rVV10 single point with band energies, 2 runs (8 atoms, 54 k-points): 7 s (bands at 4 k-points) and 11 s (bands at 78 k-points) on 4 vCPUs (AMD EPYC).", "Together these used 4.3 vCPU-minutes."]}}